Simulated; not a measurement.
{"formula": "LaScTeO6", "space_group": "P-31c", "property": "Seebeck coefficient against doping and temperature", "of": {"carriers": "holes"}, "method": {"name": "Boltzmann equation at a constant relaxation time, on HSE06's bands with spin–orbit coupling", "program": "The DFT code and BoltzTraP2 26.3.1", "known_error": "In our only tests with gaps over 1 eV in r²SCAN, on three oxides and TiCoSb, whose gaps reach 2.2 eV, it fell short of all 14 measured coefficients, typically by a third. Our tests had bands that were fitted to HSE06's levels at fewer k-points. Our checks add no k-points between the lines that a note describes, so a value can occasionally be off by several times what they show, above all where many bands cross near an edge, as in a supercell."}, "notes": ["Each mass is that of one parabolic band with as many holes and the same conductivity or Seebeck coefficient.", "The values without an axis are for grains of all orientations side by side.", "While one sign of carrier conducts, the coefficient depends on how the relaxation time changes with energy, and not on its length. The second set of values has scattering in proportion to the density of states, which in doped crystals missed measurements by more, nearly always falling short, and sometimes had the wrong sign.", "Doping only moves the Fermi level in the static crystal's bands, which is crude at 10²¹ per cm³. Phonon drag and polarons are left out, and whether the crystal can be so doped or so heated isn't calculated.", "The remaining notes are on the crystal's structure and ground state.", "The gap in r²SCAN is typically 20 to 30% too narrow, by our tests."], "caution": "Some of these results are doubtful; see the notes after them.", "structure": {"cell": {"a": 5.348, "c": 10.247}, "sites": [["La", "2b", 0, 0, 0], ["Sc", "2c", "1/3", "2/3", 0.25], ["Te", "2d", "2/3", "1/3", 0.25], ["O", "12i", 0.0249, 0.3809, 0.6437]], "relaxed_in": "r²SCAN", "starting_structure": "a calculated one from the Alexandria database"}, "values": {"net_doping_per_cm3": [1e+18, 1e+19, 1e+20, 1e+21], "seebeck_coefficient_microvolt_per_K": {"300 K": [717, 519, 322, 139], "600 K": [805, 606, 408, 216], "900 K": [852, 654, 455, 260]}, "seebeck_coefficient_with_scattering_by_density_of_states_microvolt_per_K": {"300 K": [654, 456, 260, 79], "600 K": [752, 554, 356, 166], "900 K": [811, 613, 415, 222]}, "seebeck_coefficient_by_axis_microvolt_per_K": {"a": {"300 K": [713, 515, 318, 131], "600 K": [787, 588, 390, 195], "900 K": [831, 633, 434, 238]}, "c": {"300 K": [729, 531, 336, 166], "600 K": [null, null, null, null], "900 K": [null, null, null, null]}}, "conductivity_over_relaxation_time_1e18_per_ohm_m_s": {"300 K": [0.0069, 0.069, 0.67, 5.5], "600 K": [0.004, 0.04, 0.39, 3.6], "900 K": [0.0029, 0.029, 0.29, 2.7]}, "conductivity_over_relaxation_time_by_axis_1e18_per_ohm_m_s": {"a": {"300 K": [0.0079, 0.079, 0.77, 6.2], "600 K": [0.0042, 0.042, 0.41, 3.6], "900 K": [0.0028, 0.028, 0.28, 2.5]}, "c": {"300 K": [0.0049, 0.049, 0.48, 4.0], "600 K": [null, null, null, null], "900 K": [null, null, null, null]}}, "fermi_level_below_the_valence_band_top_eV": {"300 K": [-0.16, -0.1, -0.04, 0.04], "600 K": [-0.38, -0.26, -0.14, -0.02], "900 K": [-0.62, -0.45, -0.27, -0.08]}, "conductivity_mass_in_electron_masses": {"300 K": [4.1, 4.1, 4.2, 5.1], "600 K": [7.1, 7.1, 7.1, 7.9], "900 K": [9.7, 9.7, 9.7, 10]}, "seebeck_mass_in_electron_masses": {"300 K": [5.6, 5.6, 5.6, 5.5], "600 K": [5.6, 5.6, 5.6, 5.5], "900 K": [5.4, 5.3, 5.3, 5.3]}, "highest_power_factor_over_relaxation_time_1e10_W_per_m_K2_s": {"300 K": 11, "600 K": 17, "900 K": 18}, "doping_at_that_power_factor_per_cm3": {"300 K": 6e+20, "600 K": 1e+21, "900 K": 1e+21}, "seebeck_coefficient_at_that_power_factor_microvolt_per_K": {"300 K": 176, "600 K": 216, "900 K": 260}, "gap_of_these_bands_eV": 5.32}, "ground_state": {"method": "r²SCAN", "program": "dft", "energy_above_hull_meV_per_atom": 7, "magnetic_order": "none"}, "notes_on_the_results": {"notes": ["HSE06's levels were calculated at every k-point. A rough fit to them, from r²SCAN's bands, served only to choose the first of those k-points.", "The bands have a gap of 5.32 eV. HSE06 places f bands only roughly, so these results would be unreliable if the narrow f bands of La lay near a band edge, which this calculation doesn't tell.", "Within 0.3 eV of their top, the valence bands have maxima at M (3 valleys), at Γ (one valley, 0.15 eV lower), at a point near k = (0.67, −0.33, 0.44) (2 valleys, 0.17 eV lower) and at Γ (one valley, 0.19 eV lower). Here k is in the reciprocal axes of the conventional cell. Valleys with a barrier of under 15 meV between them count as one. Where two bands cross, the interpolation can make the crossing look like a valley.", "The sums count the calculated bands' states within 1.2 eV of the band edges, with BoltzTraP2's limit on the Fermi function's argument (fd._FD_XMAX) set to 60. For the second set, our script finds the mean squared velocity at each energy in bins of 0.005 meV, on up to eight randomly shifted k-meshes.", "BoltzTraP2 interpolated the bands from 159 k-points that symmetry leaves distinct, and misses further points near the edges by about 1 meV. The crystal's lattice planes lie up to 10.2 Å apart, so each k-point near a band edge was put on a line of 16 across the zone, at right angles to those planes. As a check, the sums were repeated with lines of half as many, and with a Fourier series that is smoother from one line to the next, each time with other random shifts. That changes the given tables of Seebeck coefficients and conductivities by 5% or less, with a coefficient's size taken as at least 86 μV/K and at most 500. Any that it changes by over 5%, or doesn't give, is null, as is an axis's coefficient wherever its conductivity is. So is any mass or power factor that rests on one, or itself changes by over 10%, or whose best doping isn't settled.", "The highest power factor is sought among the dopings of 10¹⁷ to 10²¹ per cm³ that give the coefficient the carriers' own sign, and leave the Fermi level within 0.5 eV of the gap. At 600 and 900 K it is still rising at one of those limits."]}, "run_times": {"this_property": ["r²SCAN+SOC single point with band energies, 4 runs (18 atoms, 48 k-points): from 6 s (bands at 1 k-point) to 21 s (bands at 49 k-points) on 16 vCPUs (AMD EPYC), summing to 53 s.", "Gaussian-process model of a hybrid's correction to the bands, 3 runs: 1 s each on 4 vCPUs (AMD EPYC), summing to 3 s.", "HSE06+SOC single point with band energies, 2 runs (18 atoms, 18 k-points, light settings): 2.8 min (bands at 12 k-points) and 4.8 min (bands at 18 k-points) on 16 vCPUs (AMD EPYC).", "HSE06+SOC single point with band energies, 3 runs (18 atoms, 18 k-points, light settings): from 12 min (bands at 74 k-points) to 14 min (bands at 56 k-points) on 16 vCPUs (Intel Xeon), summing to 39 min.", "BoltzTraP2, band interpolation and Boltzmann transport, 3 runs (18 atoms, 16 bands): from 35 s (83 irreducible k-points) to 42 s (159 irreducible k-points) on 4 vCPUs (Intel Xeon), summing to 1.9 min.", "BoltzTraP2, band interpolation and search for valleys (18 atoms, 16 bands, 46 irreducible k-points): 3 s on 4 vCPUs (Intel Xeon).", "Together these used 13 vCPU-hours."]}}